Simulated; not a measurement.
{"formula": "Cu2CdSnSe2S2", "space_group": "Fmm2", "property": "Seebeck coefficient against doping and temperature", "of": {"carriers": "electrons"}, "method": {"name": "Boltzmann equation at a constant relaxation time, on HSE06's bands with spin–orbit coupling, as our own script fitted them to its levels and r²SCAN's", "program": "The DFT code and BoltzTraP2 26.3.1", "known_error": "In our tests on 16 doped crystals with gaps under 1 eV in r²SCAN, it missed 66 measured coefficients by 20 μV/K in the median, and nine in ten by under 70."}, "notes": ["BoltzTraP2 interpolated the bands from 225 k-points that symmetry leaves distinct, and misses further points near the edges by about 1 meV.", "Each mass is that of one parabolic band with as many electrons and the same conductivity or Seebeck coefficient. Those are of the electrons alone, and count the undoped crystal's own among them.", "The values without an axis are for grains of all orientations side by side.", "While one sign of carrier conducts, the coefficient depends on how the relaxation time changes with energy, and not on its length. The second set of values has scattering in proportion to the density of states, which in doped crystals missed measurements by more, nearly always falling short, and sometimes had the wrong sign.", "Doping only moves the Fermi level in the static crystal's bands, which is crude at 10²¹ per cm³. Phonon drag and polarons are left out, and whether the crystal can be so doped or so heated isn't calculated.", "The remaining notes are on the crystal's structure and ground state.", "r²SCAN puts Cu's and Ag's filled d levels too high, so such a compound's gap is typically 0.6 to 1.1 eV too narrow, and can close."], "caution": "Some of these results are doubtful; see the notes after them.", "values": {"net_doping_per_cm3": [1e+18, 1e+19, 1e+20, 1e+21], "seebeck_coefficient_microvolt_per_K": {"300 K": [-230, -83, -24, null], "600 K": [-324, -149, -51, null], "900 K": [-374, -200, -82, null]}, "seebeck_coefficient_with_scattering_by_density_of_states_microvolt_per_K": {"300 K": [-177, -44, -1, null], "600 K": [-261, -91, -2, null], "900 K": [-312, -132, -7, null]}, "seebeck_coefficient_by_axis_microvolt_per_K": {"a": {"300 K": [-232, -84, -24, null], "600 K": [-325, -150, -50, null], "900 K": [-377, -201, -82, null]}, "b": {"300 K": [-231, -83, -25, null], "600 K": [-324, -149, -52, null], "900 K": [-371, -201, -85, null]}, "c": {"300 K": [-228, -82, -24, null], "600 K": [-322, -148, -50, null], "900 K": [-373, -199, -79, null]}}, "conductivity_over_relaxation_time_1e18_per_ohm_m_s": {"300 K": [0.2, 1.8, 11, null], "600 K": [0.18, 1.7, 11, null], "900 K": [0.17, 1.5, 10, null]}, "conductivity_over_relaxation_time_by_axis_1e18_per_ohm_m_s": {"a": {"300 K": [0.19, 1.7, 11, null], "600 K": [0.17, 1.6, 10, null], "900 K": [0.16, 1.5, 9.9, null]}, "b": {"300 K": [0.19, 1.7, 10, null], "600 K": [0.17, 1.6, 10, null], "900 K": [0.16, 1.4, 9.8, null]}, "c": {"300 K": [0.23, 2.0, 12, null], "600 K": [0.2, 1.8, 12, null], "900 K": [0.18, 1.6, 11, null]}}, "undoped_seebeck_coefficient_microvolt_per_K": {"600 K": -472, "900 K": -302}, "undoped_seebeck_coefficient_with_scattering_by_density_of_states_microvolt_per_K": {"600 K": -689, "900 K": -452}, "undoped_seebeck_coefficient_by_axis_microvolt_per_K": {"a": {"600 K": -556, "900 K": -347}, "b": {"600 K": -363, "900 K": -230}, "c": {"600 K": -503, "900 K": -329}}, "undoped_conductivity_over_relaxation_time_1e18_per_ohm_m_s": {"600 K": 0.0013, "900 K": 0.036}, "undoped_conductivity_over_relaxation_time_by_axis_1e18_per_ohm_m_s": {"a": {"600 K": 0.0011, "900 K": 0.033}, "b": {"600 K": 0.0013, "900 K": 0.036}, "c": {"600 K": 0.0014, "900 K": 0.038}}, "undoped_carriers_of_each_sign_per_cm3": {"600 K": 5800000000000000.0, "900 K": 1.8e+17}, "fermi_level_above_the_conduction_band_bottom_eV": {"300 K": [0.0, 0.12, 0.43, null], "600 K": [-0.06, 0.09, 0.42, null], "900 K": [-0.15, 0.05, 0.39, null]}, "conductivity_mass_in_electron_masses": {"300 K": [0.14, 0.16, 0.25, null], "600 K": [0.16, 0.17, 0.26, null], "900 K": [0.17, 0.19, 0.28, null]}, "seebeck_mass_in_electron_masses": {"300 K": [0.12, 0.13, 0.17, null], "600 K": [0.13, 0.14, 0.18, null], "900 K": [0.14, 0.15, 0.2, null]}, "highest_power_factor_over_relaxation_time_1e10_W_per_m_K2_s": {"300 K": 1.3, "600 K": 3.7, "900 K": 7.9}, "doping_at_that_power_factor_per_cm3": {"300 K": 4e+18, "600 K": 1e+19, "900 K": 2e+20}, "seebeck_coefficient_at_that_power_factor_microvolt_per_K": {"300 K": -129, "600 K": -134, "900 K": -74}, "with_a_coefficient_of_at_least_100_microvolt_per_K": {"highest_power_factor_over_relaxation_time_1e10_W_per_m_K2_s": {"900 K": 6.8}, "doping_at_that_power_factor_per_cm3": {"900 K": 3e+19}, "seebeck_coefficient_at_that_power_factor_microvolt_per_K": {"900 K": -127}}, "gap_of_these_bands_eV": 0.82}, "structure": {"cell": {"a": 8.08, "b": 8.071, "c": 11.194}, "sites": [["Cu", "8b", 0.25, 0.25, 0], ["Cd", "4a", 0, 0, 0.2282], ["Sn", "4a", 0, 0, 0.7345], ["Se", "8d", 0.2464, 0, 0.8776], ["S", "8c", 0, 0.2393, 0.5976]], "relaxed_in": "r²SCAN", "starting_structure": "a calculated one from the Open Quantum Materials Database"}, "ground_state": {"method": "r²SCAN", "program": "dft", "energy_above_hull_meV_per_atom": 20, "magnetic_order": "none"}, "notes_on_the_results": {"notes": ["The bands are r²SCAN's, corrected by a fit to HSE06's own levels at 50 k-points. Near the edges the fit misses a point that is left out of it by about 10 meV, on average.", "The bands have a gap of 0.82 eV, against a gap of 0.18 eV in r²SCAN with spin–orbit coupling. HSE06 was made self-consistent on a thin k-mesh, which can widen a narrow gap by about 0.05 eV.", "Within 0.3 eV of their bottom, the conduction bands have minima at Γ (one valley). Near the valence band's top the fit misses one of HSE06's own levels by 33 meV.", "The undoped crystal's own electrons and holes change the coefficient by 10 μV/K or more up to 10¹⁸ per cm³ at 900 K, and the second set's often at heavier doping and lower temperature too. Those values hang on the gap, and on giving electrons and holes the same relaxation time.", "The undoped values hang on the gap, and the coefficient above all on the assumption that electrons and holes have the same relaxation time. At 600 K they hold only for a perfect crystal, since a real one's defects can outnumber so few carriers. At 300 K the gap is too wide for the sums to give them.", "A null Seebeck coefficient at one doping is where the Fermi level would lie over 0.5 eV beyond the gap, which wasn't calculated.", "The highest power factor is sought among the dopings of 10¹⁷ to 10²¹ per cm³ that give the coefficient the carriers' own sign, and leave the Fermi level within 0.5 eV of the gap. At 900 K it is still rising at one of those limits. At 900 K its coefficient is under 100 μV/K in size, so the carriers' own conduction of heat would leave a poor thermoelectric."]}, "run_times": {"this_property": ["r²SCAN+SOC single point with band energies, 6 runs (8 atoms, 5×5×5 k-mesh): from 16 s (bands at 8 k-points) to 48 s (bands at 96 k-points) on 16 vCPUs (AMD EPYC), summing to 3.1 min.", "Gaussian-process model of a hybrid's correction to the bands, 4 runs: 1 to 2 s each on 4 vCPUs (AMD EPYC), summing to 6 s.", "HSE06+SOC single point with band energies, 3 runs (8 atoms, 3×3×3 k-mesh, light settings): from 2.6 min (bands at 12 k-points) to 4.0 min (bands at 18 k-points) on 16 vCPUs (AMD EPYC), summing to 9.8 min.", "BoltzTraP2, band interpolation and Boltzmann transport (8 atoms, 10 bands, 225 irreducible k-points): 10 s on 4 vCPUs (AMD EPYC).", "BoltzTraP2, band interpolation and search for valleys (8 atoms, 10 bands, 225 irreducible k-points): 9 s on 4 vCPUs (AMD EPYC).", "Together these used 3.5 vCPU-hours."]}}